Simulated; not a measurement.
{"formula": "CaMnCoC2", "space_group": "I-4m2", "property": "plasma frequency and Fermi velocity", "method": {"name": "r²SCAN", "program": "The DFT code and BoltzTraP2 26.3.1", "known_error": "In our tests on 28 metals, its plasma frequencies missed the measured ones by 13% in the median and were mostly too high, most of all in the magnets Fe and FeSn, at 1.7 and 2.6 times the measured."}, "notes": ["BoltzTraP2 interpolated the bands from 180 irreducible k-points. The sums over the Fermi surface are at 300 K, without spin–orbit coupling. The plasma frequency is Drude's, unscreened. All electrons are taken to have one mean free path λ, which isn't calculated. Correlations that make electrons heavier are left out.", "These are the figures of the magnetic order that is given, and can change much with that order.", "The remaining notes are on the crystal's structure and ground state.", "r²SCAN puts the magnetic metals Cr, Fe and Co too low in energy beside many of their compounds, so one that has been made can seem unstable, most of all where that element is among its competing phases.", "r²SCAN can give a metal moments that are too large, or that the real one lacks, and can choose the wrong order."], "caution": "The crystal's structure or ground state is in some doubt; see the notes after the results.", "values": {"plasma_frequency_eV": 2.56, "rms_fermi_velocity_1e5_m_per_s": 2.48, "resistivity_times_mean_free_path_1e-16_ohm_m2": 21.2, "lowest_plasma_frequency_eV": 1.93, "highest_plasma_frequency_eV": 2.82, "resistivity_times_mean_free_path_along_best_axis_1e-16_ohm_m2": 19.3, "resistivity_times_mean_free_path_along_worst_axis_1e-16_ohm_m2": 26.3}, "structure": {"cell": {"a": 3.447, "c": 10.068}, "sites": [["Ca", "2a", 0, 0, 0], ["Mn", "2c", 0, 0.5, 0.25], ["Co", "2d", 0, 0.5, 0.75], ["C", "4e", 0, 0, 0.3374]], "relaxed_in": "r²SCAN", "starting_structure": "a calculated one from the Alexandria database"}, "ground_state": {"method": "r²SCAN", "program": "dft", "energy_above_hull_meV_per_atom": 160, "magnetic_order": "antiferromagnetic", "kind_of_order_is_decided_in_this_method": false}, "notes_on_the_results": {"notes": ["The plasma frequency is 2.82 eV in the ab plane and 1.93 along c, with a root mean square of 2.56. On their own k-mesh, these sums have 0.49 states per eV and atom at the Fermi level.", "The resistivity times λ is 19.3 × 10⁻¹⁶ Ω m² in the ab plane and 26.3 along c, with a harmonic mean of 21.2.", "The remaining notes are on the crystal's structure and ground state.", "The magnetic order is undecided, since the lowest states are too close to rank with confidence."]}, "run_times": {"this_property": ["r²SCAN single point with band energies, 3 runs (10 atoms, 726 k-points, spin-polarised): from 16 s (bands at 180 k-points) to 32 s (bands at 320 k-points) on 16 vCPUs (AMD EPYC), summing to 66 s.", "BoltzTraP2, band interpolation and Boltzmann transport, 2 runs (10 atoms, 16 bands): 4 s (72 irreducible k-points) and 4 s (180 irreducible k-points) on 4 vCPUs (AMD EPYC).", "Together these used 18 vCPU-minutes."]}}